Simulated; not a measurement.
{"formula": "PbCO3", "space_group": "Pnma", "property": "relaxed structure and ground state", "method": {"name": "optB86b-vdW", "program": "VASP 6.6.1", "in_general": "The crystal is relaxed with density functional theory in VASP, a plane-wave PAW code, using optB86b-vdW, a nonlocal van der Waals functional, with spin. DFT starts from a learned potential's guess (PET-MAD or PET-OMat) where that lies near the starting structure, and from the starting structure too where the guess goes far. A few collinear magnetic orders are tried wherever a moment survives, and the relaxation keeps the starting symmetry unless such an order lowers it. All this is at 0 K, for perfectly ordered crystals, without zero-point energy, spin–orbit coupling or a Hubbard U. VASP gives the energies, forces and stresses, and our own optimiser moves the atoms and the cell, with the stress corrected for the finite cutoff.", "caveats": ["Spin–orbit coupling, which is left out, may narrow this gap. In our tests on 186 insulators with lead, pooled over methods from PBE and r²SCAN to hybrids and G₀W₀, it took 0.3 eV off the gap in the median, and up to 1.4."]}, "values": {"volume_Å3_per_atom": 13.49, "density_g_per_cm3": 6.58, "formation_energy_eV_per_atom": -1.495, "band_gap_eV": 3.31, "least_direct_gap_eV": 3.36, "magnetic_order": "none"}, "structure": {"cell": {"a": 6.08, "b": 5.208, "c": 8.52}, "sites": [["Pb", "4c", 0.2452, 0.25, 0.0826], ["C", "4c", 0.0909, 0.25, 0.7375], ["O", "4c", 0.1014, 0.25, 0.5853], ["O", "8d", 0.0925, 0.0342, 0.814]], "relaxed_in": "optB86b-vdW", "starting_structure": "a measured one from the Crystallography Open Database", "before_relaxation": {"space_group": "Pnma", "cell": {"a": 6.141, "b": 5.179, "c": 8.492}, "sites": [["Pb", "4c", 0.2456, 0.25, 0.083], ["C", "4c", 0.0872, 0.25, 0.7378], ["O", "4c", 0.0965, 0.25, 0.587], ["O", "8d", 0.0889, 0.0356, 0.814]]}}, "measured": ["Measured at an unlisted temperature: a = 6.141 Å, b = 5.179 Å and c = 8.492 Å (Chevrier et al., Zeitschrift für Kristallographie, 1992; COD 9008411). The relaxed volume is 0.1% smaller. In the measured cell, the relaxed fractional coordinates put every atom within 0.04 Å of its measured place."], "notes_on_the_results": {"notes": ["Relaxed PbCO₃: space group Pnma, 20 atoms in the primitive cell, 13.49 Å³ per atom, 6.58 g/cm³", "Neighbours: Pb has 9 O at 2.60 to 2.77 Å. C has 3 O at 1.30 Å. O1 has 1 C at 1.30 Å and 3 Pb (1 at 2.60 and 2 at 2.77 Å). O2 has 1 C at 1.30 Å and 3 Pb (1 at 2.66, 1 at 2.68 and 1 at 2.71 Å). The shortest Pb–C distance is 3.08 Å.", "Formation energy: −1.495 eV per atom, from fcc Pb (space group Fm-3m), graphite (space group P6_3/mmc) and O₂ molecules.", "Magnetism: no moments survive from a start with parallel spins.", "Band gap (optB86b-vdW): 3.31 eV, indirect, from a point near k = (0, 0.2, 0) to Γ. At their nearest, the two edges' k-points lie 0.25 Å⁻¹ apart. The least direct gap is 3.36 eV, at Γ. Spin–orbit coupling, which is left out, may narrow this gap. In our tests on 186 insulators with lead, pooled over methods from PBE and r²SCAN to hybrids and G₀W₀, it took 0.3 eV off the gap in the median, and up to 1.4. Here k is in the reciprocal axes of the conventional cell."]}, "run_times": {"this_calculation": ["VASP, optB86b-vdW single point (20 atoms, 24 k-points, spin-polarised, light settings): 84 s on 32 vCPUs (AMD EPYC).", "The learned potential PET-OMat, finite-difference Hessian to precondition DFT's relaxation, 2 runs (20 atoms): 8 to 9 s each on 4 vCPUs (AMD EPYC).", "VASP, optB86b-vdW relaxation, 2 runs (20 atoms): 2.5 min (24 k-points, 4 steps) and 2.8 min (72 k-points, 3 steps) on 32 vCPUs (AMD EPYC).", "VASP, optB86b-vdW single point with band energies (20 atoms, 36 k-points, bands at 84 k-points): 2.2 min on 32 vCPUs (AMD EPYC).", "Together these used 4.8 vCPU-hours."]}}